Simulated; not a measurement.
{"formula": "Ca3LaCr2Ti2O12", "space_group": "P1", "property": "magnetic ordering temperature, exchange couplings and magnons", "method": {"name": "r²SCAN+U (U = 1 eV on Cr and 1.4 eV on Ti) fit to collinear orders' energies, with a classical Monte Carlo", "program": "The DFT code and UppASD 6.0.2", "known_error": "On oxides and fluorides with a U it was mostly too low, and came within a quarter of the measured ordering temperature for 7 of 9 in our first test but only 1 of 11 in a second, where it gave 0.1 to 2 times the measured one, and it was far too high for a ferromagnetic iodide."}, "notes": ["The couplings are from the energies of collinear orders, with the relaxed crystal held. 27 runs were made, in cells of up to 40 atoms. The k-meshes have 48 to 90 points.", "The magnons are from linear spin-wave theory without anisotropy.", "The Curie–Weiss temperature is much rougher than an ordering temperature, and can have the wrong sign where couplings compete.", "A coupling's neighbours are the number of such pairs that an atom of its first site has, on average.", "With a U the couplings and magnons may still be too strong. Classical spins order too low, which can hide that in the temperature.", "An element's sites are numbered as they come in the structure.", "The remaining notes are on the crystal's structure and ground state.", "In our tests on oxides, the gap in r²SCAN with a U missed measured ones by 0.5 eV on average, and was about as often too wide as too narrow.", "r²SCAN+U can choose the wrong magnetic order, or give one to a crystal that really has none."], "caution": "Some of these results are doubtful; see the notes after them.", "values": {"neel_temperature_K": 112, "mean_field_temperature_K": 169, "curie_weiss_temperature_K": 65, "model_keeps_the_order": true, "magnon_bandwidth_meV": 75, "fastest_magnon_speed_km_per_s": 8.9, "slowest_magnon_speed_km_per_s": 5.8, "mean_spins_with_what_they_induce_μB": {"Cr1": 2.1, "Cr2": 2.9}, "chief_couplings": [{"pair": "Cr1–Cr2", "distance_Å": 5.34, "neighbours": 1, "spins": "parallel", "J_meV": 15.6}, {"pair": "Cr1–Cr2", "distance_Å": 5.38, "neighbours": 1, "spins": "parallel", "J_meV": 8.9}, {"pair": "Cr1–Cr2", "distance_Å": 5.38, "neighbours": 2, "spins": "opposed", "J_meV": -2.2}, {"pair": "Cr1–Cr2", "distance_Å": 5.41, "neighbours": 1, "spins": "parallel", "J_meV": 8.7}, {"pair": "Cr1–Cr2", "distance_Å": 5.43, "neighbours": 1, "spins": "parallel", "J_meV": 5.9}, {"pair": "Cr1–Cr2", "distance_Å": 5.45, "neighbours": 2, "spins": "opposed", "J_meV": -1.5}, {"pair": "Cr2–Cr2", "distance_Å": 5.4, "neighbours": 2, "spins": "opposed", "J_meV": -2.5}, {"pair": "Cr2–Cr2", "distance_Å": 7.62, "neighbours": 2, "spins": "parallel", "J_meV": -4.3}, {"pair": "Cr1–Cr1", "distance_Å": 5.44, "neighbours": 2, "spins": "opposed", "J_meV": -2.6}, {"pair": "Cr1–Cr1", "distance_Å": 7.62, "neighbours": 2, "spins": "parallel", "J_meV": -3.7}]}, "structure": {"cell": {"a": 5.401, "b": 5.437, "c": 7.622, "alpha": 89.92, "beta": 89.95, "gamma": 89.36}, "sites": [["Ca", "1a", 0, 0, 0], ["Ca", "1a", 0.0176, 0.9307, 0.5034], ["Ca", "1a", 0.5019, 0.426, 0.5044], ["La", "1a", 0.514, 0.491, 0.001], ["Cr", "1a", 0.0101, 0.4631, 0.2561], ["Cr", "1a", 0.5082, 0.9653, 0.7498], ["Ti", "1a", 0.009, 0.4658, 0.7446], ["Ti", "1a", 0.5108, 0.9622, 0.259], ["O", "1a", 0.0683, 0.4437, 0.0066], ["O", "1a", 0.2221, 0.1826, 0.7113], ["O", "1a", 0.2219, 0.1883, 0.2934], ["O", "1a", 0.2947, 0.6746, 0.7179], ["O", "1a", 0.2978, 0.6783, 0.2889], ["O", "1a", 0.4354, 0.9631, 0.0044], ["O", "1a", 0.5826, 0.9745, 0.5009], ["O", "1a", 0.7251, 0.2516, 0.7807], ["O", "1a", 0.7268, 0.2468, 0.2205], ["O", "1a", 0.7977, 0.7449, 0.2105], ["O", "1a", 0.7951, 0.7487, 0.7941], ["O", "1a", 0.935, 0.4899, 0.4967]], "relaxed_in": "r²SCAN+U (U = 1 eV on Cr and 1.4 eV on Ti)", "starting_structure": "a calculated one from the Materials Project"}, "ground_state": {"method": "r²SCAN+U", "program": "dft", "energy_above_hull_meV_per_atom": 14, "magnetic_order": "antiferromagnetic"}, "notes_on_the_results": {"notes": ["They are fitted to E = −Σ J e·e over pairs of unit vectors, so a positive J favours parallel spins. There are 16 couplings, out to 7.6 Å, which take in those of longer bonds. Of the couplings, 4 are too small to tell from none, and taken as none. The fit misses the energies by 1.2 meV per spin, where those energies span 47 meV per spin. So large a misfit could hide weak couplings that matter, so the results are rough.", "All of one atom's couplings add up to: Cr1 +44.5, Cr2 +43.0 meV. In such a sum each counts as positive where it favours this order. In the model, parallel spins lie 13 meV per spin above this order, with the structure held.", "In the model this order is stable against every small turn, so no spiral, canting or other order lies lower.", "With the same couplings, quantum spins that all had one S would have mean-field and Curie–Weiss temperatures (S + 1)/S times as large as these classical ones. But the model's moments differ in size, and if the real spins do too, no such factor holds."]}, "run_times": {"this_property": ["r²SCAN+U single point, 27 runs (spin-polarised): from 28 s (20 atoms, 90 k-points) to 2.2 min (40 atoms, 48 k-points) on 16 vCPUs (AMD EPYC), summing to 37 min.", "UppASD, classical Heisenberg Monte Carlo temperature scan with the model's ground state and spin waves (4 spins and 24 couplings per cell, supercells of some thousands of spins): 19 s on 16 vCPUs (AMD EPYC).", "Together these used 10 vCPU-hours."]}}